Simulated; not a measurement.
{"formula": "CoICl", "space_group": "Pna2_1", "property": "relaxed structure and formation energy", "method": {"name": "r²SCAN+U+rVV10 (U = 2.3 eV on Co)", "program": "dft", "known_error": "On oxides and halides with a U in our tests, it missed measured formation enthalpies by 0.03 eV per atom and volumes by 2% on average. Its competing phases and elements may have used any of our builds. Put on one zero, their energies agreed within 0.13 meV per atom in nine of ten, but about one magnetic run in fifty ended in another state."}, "notes": ["A learned potential took the relaxation's first steps, and DFT finished it. No distortion of lower symmetry was looked for, except any that an order of spins or orbitals brings, so the crystal may be unstable against one.", "The values with spin–orbit coupling rest on a further run, with no atom moved and the spins started along c. All the others leave it out.", "The hull is built from a list of measured and predicted phases of these elements, in the same method. Most of those were relaxed by a learned potential and then loosely by DFT, which in a few left the potential's cell as it was.", "The energies of the metals with a U, and of O₂, F₂ and Cl₂, each have a shift that is fitted to measured formation enthalpies.", "The formation energy is relative to Co's fitted energy, solid I₂ and Cl₂'s fitted energy.", "Our list of phases has no other structure of this formula, so none was compared.", "In our tests on five chlorides and bromides, the gap in r²SCAN with a U was up to 1.5 eV too narrow.", "r²SCAN+U+rVV10 can choose the wrong magnetic order, or give one to a crystal that really has none."], "caution": "Some of these results are doubtful; see the notes after them.", "values": {"formation_energy_eV_per_atom": -0.609, "energy_above_hull_meV_per_atom": 59, "band_gap_eV": 2.35, "gap_is_direct": true, "least_direct_gap_eV": 2.35, "density_g_per_cm3": 3.99, "volume_Å3_per_atom": 30.68, "magnetic_order": "antiferromagnetic", "kind_of_order_is_decided_in_this_method": true, "net_moment_μB_per_formula_unit": 0.0, "formation_energy_with_spin_orbit_eV_per_atom": -0.6, "band_gap_with_spin_orbit_eV": 2.28, "dimensions_of_bonding": 3, "is_polar": true, "nearest_neighbours_Å": {"Co–Cl": 2.29, "Co–I": 2.6}, "neighbours": {"Co": "2 Cl at 2.29 Å (112° apart) and 2 I at 2.60 and 2.61 Å [CoCl₂I₂ tetrahedron, angles 105 to 112°]", "I": "2 Co at 2.60 and 2.61 Å (108° apart)", "Cl": "2 Co at 2.29 Å (113° apart)"}, "shortest_distances_of_other_pairs_Å": {"Co–Co": 3.81}, "lowest_mixture_of_other_formulas": [{"formula": "CoCl2", "space_group": "R-3m", "share_of_atoms": 0.5, "formation_energy_eV_per_atom": -1.06, "structure_is_from": "the Materials Project"}, {"formula": "CoI2", "space_group": "P-3m1", "share_of_atoms": 0.5, "formation_energy_eV_per_atom": -0.276, "structure_is_from": "the Materials Project"}], "energy_above_that_mixture_meV_per_atom": 59}, "structure": {"cell": {"a": 6.678, "b": 8.245, "c": 6.686}, "sites": [["Co", "4a", 0.0885, 0.1387, 0], ["I", "4a", 0.0935, 0.1254, 0.3902], ["Cl", "4a", 0.0874, 0.641, 0.3886]], "relaxed_in": "r²SCAN+U+rVV10 (U = 2.3 eV on Co)", "before_relaxation": {"source": "a calculated one, made by putting other elements into a structure from the Materials Project or the Crystallography Open Database and relaxing it with the learned potential PET-OMat", "space_group": "Pna2_1", "cell": {"a": 6.604, "b": 9.169, "c": 6.878}, "sites": [["Co", "4a", 0.0718, 0.137, 0], ["I", "4a", 0.0664, 0.1093, 0.3748], ["Cl", "4a", 0.1021, 0.6642, 0.4018]]}}, "notes_on_the_results": {"notes": ["Through its 2 I and 2 Cl, Co shares corners with 4 Co (Co–Cl/I–Co 108 to 113°).", "Occupations of the d shells' natural orbitals, out of 1 for each spin, with U = 2.3 eV on Co: Co, majority 1.00 × 4, 0.99 and minority 0.99 × 2, 0.13, 0.12, 0.11.", "The electrons with a U may settle in several states, and this is the lowest that a search found in this cell.", "The band gap is direct, at Γ."]}, "run_times": {"relaxation_and_ground_state": ["r²SCAN+U+rVV10 single point, 11 runs (12 atoms): from 22 s (36 k-points, light settings) to 48 s (36 k-points, spin-polarised, light settings) on 4 vCPUs (Intel Xeon), summing to 7.5 min.", "r²SCAN+U+rVV10 single point, 18 runs (spin-polarised): from 10 s (12 atoms, 72 k-points, light settings) to 33 s (24 atoms, 36 k-points, light settings) on 16 vCPUs, summing to 6.3 min.", "r²SCAN+U+rVV10 search for the lowest filling of the orbitals, 2 runs (12 atoms, 8 k-points, spin-polarised, light settings): 79 s to 4.2 min each on 4 vCPUs (Intel Xeon).", "r²SCAN+U+rVV10 relaxation, 3 runs (12 atoms, spin-polarised): from 24 s (36 k-points, 2 steps) to 30 s (36 k-points, 4 steps) on 16 vCPUs (Intel Xeon), summing to 79 s.", "r²SCAN+U+rVV10 single point with band energies, 3 runs (12 atoms, spin-polarised): from 20 s (3×3×3 k-mesh, bands at 15 k-points) to 59 s (96 k-points, bands at 84 k-points) on 16 vCPUs, summing to 1.7 min.", "r²SCAN+U+rVV10+SOC single point with band energies (12 atoms, 3×3×3 k-mesh, bands at 15 k-points): 29 s on 16 vCPUs (Intel Xeon).", "Together these used 3.5 vCPU-hours."]}}